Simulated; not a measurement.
{"formula": "NaZnF3", "space_group": "Pnma", "property": "large polarons", "method": {"name": "r²SCAN, by Fröhlich's model and Feynman's solution of it, from the band masses, the Born charges and the vibrations at Γ", "program": "dft", "known_error": "In our tests on six simple semiconductors and halides, the electrons' coupling lay within 20% of the value that follows from measurements in five (listed by Devreese, arXiv:cond-mat/0004497) and was half of it in CuCl (whose measured phonon we took from memory), and holes, edges of d or f bands and compounds of Pb, Bi or Po weren't tested."}, "notes": ["Masses are in electron masses, at the polar phonons' energy from each band edge, and α is the Fröhlich coupling. The model leaves out short-range forces, which can trap a carrier whatever its α.", "The remaining notes are on the crystal's structure and ground state.", "The gap of a halide in r²SCAN is typically 25 to 35% too narrow, by our tests."], "structure": {"cell": {"a": 5.584, "b": 7.719, "c": 5.364}, "sites": [["Na", "4c", 0.0613, 0.25, 0.4821], ["Zn", "4a", 0, 0, 0], ["F", "4c", 0.4606, 0.25, 0.6087], ["F", "8d", 0.1997, 0.5568, 0.6954]], "relaxed_in": "r²SCAN", "starting_structure": "a measured one from the Crystallography Open Database"}, "values": {"electron_frohlich_coupling": 4.33, "electron_polaron_binding_meV": 208, "electron_polaron_mass_m_e": 1.4, "hole_frohlich_coupling": null, "hole_polaron_binding_meV": null, "hole_polaron_mass_m_e": null, "mean_longitudinal_polar_phonon_meV": 45}, "ground_state": {"method": "r²SCAN", "program": "dft", "energy_above_hull_meV_per_atom": 0, "magnetic_order": "none"}, "notes_on_the_results": {"notes": ["ε∞ is 2.19 and ε₀ is 9.11, and 1/ε∞ − 1/ε₀, as a mean over directions, is 0.343. The longitudinal polar modes that screen most lie between 23 and 62 meV.", "Electrons, at Γ: the conductivity mass is 0.50, and α uses ⟨√m⟩² = 0.50. Summed over the polar modes, α is 4.33, and with a mean phonon of 45 meV the length √(ħ/2mω) is 13.0 Å. The polaron is bound by 208 meV, and its mass is 1.4.", "Holes, at Γ: their bands are flat in some direction, so they have no mass, and the model doesn't apply."]}, "run_times": {"this_property": ["r²SCAN DFPT Γ-point phonons, permittivity and Born charges with their ground state (20 atoms, 36 k-points, further k-points of its own for the field's response): 30 s on 16 vCPUs (AMD EPYC).", "r²SCAN single point with band energies (20 atoms, 36 k-points, bands at 56 k-points): 8 s on 16 vCPUs (AMD EPYC).", "r²SCAN single point with band energies, 2 runs (20 atoms, 36 k-points): 9 s (bands at 11 k-points) and 10 s (bands at 14 k-points) on 4 vCPUs (AMD EPYC).", "Together these used 11 vCPU-minutes."]}}